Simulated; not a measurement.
{"formula": "BaSrOTe", "space_group": "Cmcm", "property": "Bader charges", "method": {"name": "r²SCAN+rVV10, with Bader's analysis of the density", "program": "our DFT code", "known_error": "In our tests on over 100 crystals, our DFT code's and VASP's mean charges of an element differed by 0.01 e in the median, and by about 0.3 e at most, in perchlorates, where our DFT code's match a calculation with all the electrons."}, "notes": ["A Bader charge is not an oxidation state: in a salt it's usually smaller, and in an alloy it also counts how the atoms share the space.", "Our own script averages the atoms' charges, and gives any maximum of the density on a bond between two like atoms of a non-metal or metalloid to those atoms.", "The values leave out spin–orbit coupling.", "The remaining notes are on the crystal's structure and ground state.", "The gap in r²SCAN+rVV10 is typically 20 to 30% too narrow, by our tests."], "structure": {"cell": {"a": 4.481, "b": 14.942, "c": 7.255}, "sites": [["Ba", "4c", 0, 0.3135, 0.25], ["Sr", "4a", 0, 0, 0], ["O", "4c", 0, 0.894, 0.25], ["Te", "4c", 0, 0.6205, 0.25]], "relaxed_in": "r²SCAN+rVV10", "starting_structure": "a calculated one from the Open Quantum Materials Database"}, "values": {"mean_charges_e": {"Ba": 1.46, "Sr": 1.49, "O": -1.49, "Te": -1.45}, "mean_basin_volumes_Å3": {"Ba": 29.7, "Sr": 19.1, "O": 19.6, "Te": 53.1}}, "ground_state": {"method": "r²SCAN+rVV10", "program": "our DFT code", "energy_above_hull_meV_per_atom": 96, "magnetic_order": "none"}, "run_times": {"this_property": ["Our DFT code, r²SCAN+rVV10 single point with Bader charges (8 atoms, 160 k-points): 20 s on 4 vCPUs (AMD EPYC)."]}}